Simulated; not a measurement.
{"defect": "interstitial H", "place": "9.0 Å into the Si from interface 2, Si(111) under SiO₂", "stack": "SiO₂ on Si(111)", "series": ["interstitial H in a stack of SiO₂ on Si(111), by its depth at interface 1, Si(111) under SiO₂"], "model": "The clean cell has 273 atoms and is 11.5 × 13.3 Å in the plane. It repeats 18 Å of Si and 12 Å of amorphous SiO₂, with no vacuum. In the plane the Si has r²SCAN's lattice constant (a = 5.444 Å). The film is one small, fully bonded network of about 2.3 g/cm³, which stands in for the glass. The channel's atoms with one, two and three bonds to O number 10, 1 and 0 at interface 1, and 10, 0 and 0 at interface 2. The cell is one of 48 networks that were annealed by switching bonds under a model of springs, with six H atoms on chosen sorts of site. The learned potential PET-MAD relaxed the lowest, and r²SCAN chose among eight for a low energy, a clean gap, a small field in the channel and a usual density. The cell was aged until 47 anneals and pushes with PET-MAD proposed nothing that r²SCAN put 0.01 eV lower. r²SCAN then relaxed its atoms and its period. A real interface has many local structures, and this is only one.", "method": "Plane-wave PAW DFT in our DFT code, with waves that fade out about a cutoff of 510 eV and end at 561, the one k-point (¼, ¼, ¼) and 0.01 eV of Gaussian smearing. The meta-GGA r²SCAN and the screened hybrid HSE06 each relaxed all the atoms, at a fixed lattice. The learned potential PET-MAD, which knows no charge, relaxed 64 starts near this site and proposed 26 forms. Rough neutral single points, and then the relaxed states' orbitals, suggested which charges could be stable with the Fermi level between about -0.3 and 1.4 eV on HSE06's scale below. No charge past ±4 was tried, nor past ±2 in a cell that differs from the clean one only by an O atom or an added H. r²SCAN relaxed the likeliest forms, and some that were built by rule, with the charge +1, 0 or −1. In each charge that it held, it also relaxed any new form among the lowest two that another learned potential found from those forms and 32 or more distortions. That search had two rounds, whose starts and forms are counted together, repeats included. The second had more and other distortions, and handed up to twice as many forms to r²SCAN. HSE06 relaxed the lowest of them and further starts, with the charge +1, 0 or −1. Each charge's lowest state was then solved again, in every functional, with a free spin and a search for lower electronic states. A charge counts only if it stays at the defect. Its periodic images are removed by this study's own solution of Komsa and Pasquarello's model, with a Gaussian charge and a fitted dipole between layers of calculated permittivity, lined up at the far atoms. As a check, HSE06 relaxed each state again in a cell of twice the area, without that search. A layer's band edges are calculated apart, in the same functional on a k-mesh, and lined up by the potential at its inner atoms. They are the bulk material's, and lack a thin layer's confinement, though a monolayer's are those of the lone sheet. A crystal's have r²SCAN's shift from spin–orbit coupling, which nothing else has, and a glass's lie in the tails of its bands. No energy has vibrations or temperature.", "known_errors": "Against 10 measured levels of dangling bonds at Si and SiC under SiO₂, HSE06 was 0.58 eV off on average (28% of the gap). That failed our check, as it did no better between like cases than predicting no change. On Si its +1/0 levels were on average 0.31 eV too low (28%), and its 0/−1 levels 0.13 eV too high (12%). On SiC those of a C adatom over a second-layer C, which may not be the measured centre, were 2.01 eV too high (62%). Against 46 measured levels of main-group defects in bulk crystals, placed in the middle of such stacks' channels, HSE06 gave a value for 43, and was 0.13 eV off on average (7% of the gap). That missed our marks, but beat predicting no change between like cases. Against 24 measured levels of transition metals placed likewise, HSE06 was 0.18 eV off on average (13% of the gap). That passed our check. Against 9 measured levels in insulators, which are less surely assigned, HSE06 gave a value for 7, and was 0.54 eV off on average (8% of the insulator's calculated gap), mostly too low. That missed our marks, but beat predicting no change between like cases. Against 36 measured valence offsets at insulators, HSE06 was 0.73 eV off on average (36% of their size), mostly too low. That missed our marks, but beat predicting no change between like cases. HSE06's isotropic hyperfine couplings were a median of 22% from 9 measured ones. That missed our marks, but beat predicting no change between like cases. This stack's HSE06 barrier for holes from Si into amorphous SiO₂, as a mean over its interfaces, is 0.90 eV (20%) under the median of 4 laboratories' measurements. This stack's HSE06 barrier for electrons from the valence edge of Si into amorphous SiO₂, as a mean over its interfaces, is 0.34 eV (8%) under the median of 2 laboratories' measurements. A 4×4 k-mesh moved r²SCAN's formation energies of seven defects by up to 0.03 eV (about 1%) in a stack on Si that is 12 Å wide, and a Si vacancy's by 0.18 eV (about 5%) in one of 11 Å. The search for forms had one round unless the method says two, and it can miss a lower one, above all in a glass. After one round, a harder search put some charge over 0.1 eV lower in r²SCAN in 18 of 70 random defects, by 0.55 eV on average (19% of those formation energies) and up to 1.3. After two, a third round did so in 8 of 50 others, by 0.47 eV on average (23% of those formation energies) and up to 1.0. A state with fewer than two unpaired electrons had our DFT code's light search for lower electronic states, and its standard one lowered none of 180 such states. In 139 defects, VASP's r²SCAN levels on the same structures differed by 0.02 eV on average (0.8% of the first layer's HSE06 gap).", "conventions": "Edges, levels and orbitals count from each functional's own valence edge of Si, where that layer comes nearest to the defect. A formation energy has the Fermi level there, and exchanges atoms with H₂ molecules. Atoms keep their numbers in the clean stack. The near atoms' places count from the defect's centre, with z across the layers. Each is at its periodic image nearest that, so a bond may cross the cell's edge. An IAO charge is an atom's charge in our DFT code's intrinsic atomic orbitals. A distortion includes any shift of whole layers against each other, which so small a cell can exaggerate.", "band_edges_eV": {"HSE06": {"Si": {"valence": 0.0, "conduction": 1.13}, "amorphous SiO₂": {"valence": -3.65, "conduction": 3.83}}, "HISS": {"Si": {"valence": 0.0, "conduction": 1.41}, "amorphous SiO₂": {"valence": -4.15, "conduction": 4.39}}, "TASK": {"Si": {"valence": 0.0, "conduction": 1.0}, "amorphous SiO₂": {"valence": -3.4, "conduction": 5.09}}, "r²SCAN": {"Si": {"valence": 0.0, "conduction": 0.76}, "amorphous SiO₂": {"valence": -3.06, "conduction": 3.3}}, "G₀W₀ from HSE06, in the bulk crystal, on HSE06's scale, with no like correction to the defect's levels": {"known_error": "G₀W₀'s edges aren't shown to be better than the hybrids'. It has no vertex terms or vibrations, its gap of Si is 1.41 eV, or 26% over the 1.12 measured at room temperature, and a start from r²SCAN made seven crystals' gaps 6 to 15% narrower.", "Si": {"valence": -0.55, "conduction": 0.86}}}, "lowest held charges as the Fermi level rises through the gap of Si": {"HSE06": ["+1", "−1"], "HISS": ["+1", "−1"], "TASK": ["+1", "−1"], "r²SCAN": ["+1", "−1"]}, "charge_transition_levels": [{"charges": "+1/0", "eV": {"HSE06": 0.93, "HISS": 1.2, "TASK": 0.69, "r²SCAN": 0.61}, "against Si": {"in the gap": ["HSE06", "HISS", "TASK", "r²SCAN"]}, "in_HSE06": {"both_charges_can_be_the_lowest": false, "mass_weighted_distortion_angstrom_root_u": 0.8, "from the edges of Si, eV": {"over_valence": 0.93, "under_conduction": 0.2}, "from the edges of amorphous SiO₂, eV": {"over_valence": 4.57, "under_conduction": 2.9}, "at the fixed atoms of charge 0": {"vertical_level_eV": 0.87, "relaxation_energy_eV": 0.06}, "eV in a cell of twice the area": 0.91}}, {"charges": "+1/−1", "eV": {"HSE06": 0.81, "HISS": 1.08, "TASK": 0.66, "r²SCAN": 0.59}, "against Si": {"in the gap": ["HSE06", "HISS", "TASK", "r²SCAN"]}, "in_HSE06": {"both_charges_can_be_the_lowest": true, "mass_weighted_distortion_angstrom_root_u": 5.1, "note": "The two charges differ in their bonds, so the distortion and any relaxation energy include that rebonding, which may have a barrier.", "from the edges of Si, eV": {"over_valence": 0.81, "under_conduction": 0.32}, "from the edges of amorphous SiO₂, eV": {"over_valence": 4.46, "under_conduction": 3.02}, "eV in a cell of twice the area": 0.79}}, {"charges": "0/−1", "eV": {"HSE06": 0.69, "HISS": 0.97, "TASK": 0.62, "r²SCAN": 0.57}, "against Si": {"in the gap": ["HSE06", "HISS", "TASK", "r²SCAN"]}, "in_HSE06": {"both_charges_can_be_the_lowest": false, "mass_weighted_distortion_angstrom_root_u": 5.4, "note": "The two charges differ in their bonds, so the distortion and any relaxation energy include that rebonding, which may have a barrier.", "from the edges of Si, eV": {"over_valence": 0.69, "under_conduction": 0.44}, "from the edges of amorphous SiO₂, eV": {"over_valence": 4.34, "under_conduction": 3.13}, "at the fixed atoms of charge −1": {"vertical_level_eV": 0.33, "relaxation_energy_eV": 0.36}, "eV in a cell of twice the area": 0.67}}], "U = E(q+1) + E(q−1) − 2E(q), in eV, by q": {"0": {"HSE06": -0.24, "HISS": -0.23, "TASK": -0.07, "r²SCAN": -0.04}}, "charge_states": [{"charge": "+1", "formation_energy_eV": {"HSE06": 0.85, "HISS": 0.68, "r²SCAN": 1.05}, "in_HSE06": {"net_spin_moment_mu_B": 0, "atoms": [{"atom": "H274", "bonds_angstrom": {"Si67": 1.592, "Si79": 1.593}, "bond_angles_degrees": [172.5], "iao_charge": -0.14}, {"atom": "Si67", "bonds_angstrom": {"H274": 1.592, "Si56": 2.336, "Si57": 2.338, "Si59": 2.343}, "bond_angles_degrees": [98.5, 100.4, 104.9, 115.8, 116.0, 117.1], "iao_charge": 0.23, "iao_charge_in_the_clean_stack": 0.0}, {"atom": "Si79", "bonds_angstrom": {"H274": 1.593, "Si93": 2.336, "Si96": 2.343, "Si88": 2.35}, "bond_angles_degrees": [97.1, 102.1, 102.2, 116.4, 116.9, 117.0], "iao_charge": 0.23, "iao_charge_in_the_clean_stack": 0.0}], "new_bonds_angstrom": {"Si67–H274": 1.59, "Si79–H274": 1.59}, "broken_bonds_angstrom": {"Si67–Si79": 3.18}, "largest_move_of_a_host_atom_angstrom": {"within 5 Å": 0.41, "beyond": 0.04}, "included_correction_for_periodic_images_eV": 0.06, "near_atoms_angstrom": {"H274": [-0.08, -0.03, 0.0], "Si79": [0.02, 0.01, 1.58], "Si67": [0.02, 0.01, -1.59], "Si93": [2.02, -1.13, 1.98], "Si88": [-1.97, -1.15, 2.03], "Si56": [-1.95, 1.17, -2.04], "Si96": [0.03, 2.31, 2.02], "Si59": [0.04, -2.29, -2.07], "Si57": [2.0, 1.16, -2.05], "Si77": [-1.86, -3.33, 1.15], "Si83": [-3.83, 0.03, 1.17], "Si71": [-3.83, 0.01, -1.18], "Si65": [-1.89, -3.32, -1.19], "Si78": [1.94, -3.33, 1.14], "Si82": [-1.91, 3.35, 1.17], "Si70": [-1.9, 3.37, -1.19], "Si66": [1.96, -3.33, -1.21]}}, "change of HSE06's formation energy in a cell of twice the area, eV": 0.01, "higher_forms_without_the_electronic_search": {"r²SCAN": [{"eV_higher": 0.05, "net_spin_moment_mu_B": 0, "new_bonds_angstrom": {"Si77–H274": 1.58, "Si88–H274": 1.58}, "broken_bonds_angstrom": {"Si77–Si88": 3.16}}]}}, {"charge": "0", "formation_energy_eV": {"HSE06": 1.78, "HISS": 1.88, "r²SCAN": 1.65}, "in_HSE06": {"net_spin_moment_mu_B": 1, "atoms": [{"atom": "H274", "bonds_angstrom": {"Si67": 1.615, "Si79": 1.657}, "bond_angles_degrees": [178.4], "iao_charge": -0.11}, {"atom": "Si67", "bonds_angstrom": {"H274": 1.615, "Si56": 2.32, "Si57": 2.324, "Si59": 2.325}, "bond_angles_degrees": [100.4, 101.3, 102.0, 115.8, 115.9, 117.2], "iao_charge": 0.07, "iao_charge_in_the_clean_stack": 0.0}, {"atom": "Si79", "bonds_angstrom": {"H274": 1.657, "Si93": 2.317, "Si96": 2.32, "Si88": 2.326}, "bond_angles_degrees": [98.4, 98.9, 100.1, 117.1, 117.6, 117.8], "iao_charge": 0.05, "iao_charge_in_the_clean_stack": 0.0}], "new_bonds_angstrom": {"Si67–H274": 1.61, "Si79–H274": 1.66}, "broken_bonds_angstrom": {"Si67–Si79": 3.27}, "largest_move_of_a_host_atom_angstrom": {"within 5 Å": 0.48, "beyond": 0.07}, "hirshfeld_spins": {"Si79": 0.21, "Si67": 0.17}, "hyperfine_couplings_MHz": [{"atom": "Si67", "isotope": "Si-29", "isotropic": -137.2, "principal_values": [-193.5, -109.1, -109.0]}, {"atom": "Si79", "isotope": "Si-29", "isotropic": -112.5, "principal_values": [-179.6, -79.0, -78.9]}, {"atom": "H274", "isotope": "H-1", "isotropic": -56.5, "principal_values": [-70.7, -70.6, -28.2]}, {"atom": "Si93", "isotope": "Si-29", "isotropic": 4.8, "principal_values": [3.8, 4.2, 6.3]}], "localised_orbitals": [{"eV": 0.9, "spin": "up", "filling": 1.0, "share_on_the_near_atoms": 0.56, "largest_shares": {"Si79": 0.17, "Si67": 0.14, "H274": 0.09}}], "included_correction_for_periodic_images_eV": 0.0, "near_atoms_angstrom": {"H274": [0.0, 0.0, 0.0], "Si67": [0.02, 0.01, -1.61], "Si79": [0.02, 0.02, 1.66], "Si88": [-1.96, -1.14, 2.03], "Si93": [2.01, -1.12, 2.0], "Si56": [-1.94, 1.17, -2.05], "Si96": [0.03, 2.3, 2.04], "Si59": [0.03, -2.27, -2.08], "Si57": [1.99, 1.15, -2.07], "Si77": [-1.86, -3.32, 1.15], "Si83": [-3.82, 0.02, 1.17], "Si65": [-1.88, -3.32, -1.19], "Si71": [-3.82, 0.02, -1.18], "Si78": [1.94, -3.32, 1.15], "Si82": [-1.9, 3.35, 1.18], "Si70": [-1.9, 3.35, -1.19], "Si66": [1.95, -3.32, -1.21]}}, "change of HSE06's formation energy in a cell of twice the area, eV": -0.01, "higher_forms_without_the_electronic_search": {"HSE06": [{"eV_higher": 0.2, "net_spin_moment_mu_B": 1, "new_bonds_angstrom": {"Si93–H274": 1.66}}], "r²SCAN": [{"eV_higher": 0.24, "net_spin_moment_mu_B": 1, "new_bonds_angstrom": {"Si78–H274": 1.63}}, {"eV_higher": 0.27, "net_spin_moment_mu_B": 1, "new_bonds_angstrom": {"Si66–H274": 1.65}}]}}, {"charge": "−1", "formation_energy_eV": {"HSE06": 2.47, "HISS": 2.85, "r²SCAN": 2.22}, "in_HSE06": {"net_spin_moment_mu_B": 0, "atoms": [{"atom": "H274", "bonds_angstrom": {"Si93": 1.717}, "iao_charge": -0.25}], "new_bonds_angstrom": {"Si93–H274": 1.72}, "largest_move_of_a_host_atom_angstrom": {"within 5 Å": 0.35, "beyond": 0.06}, "localised_orbitals": [{"eV": 0.34, "spin": "both", "filling": 1.0, "share_on_the_near_atoms": 0.67, "largest_shares": {"H274": 0.19, "Si105": 0.16, "Si93": 0.07, "Si75": 0.05}}], "included_correction_for_periodic_images_eV": 0.05, "near_atoms_angstrom": {"Si67": [0.03, 0.0, -1.17], "Si79": [-0.04, 0.05, 1.19], "H274": [1.95, -1.1, -0.13], "Si93": [1.96, -1.09, 1.58], "Si56": [-1.88, 1.12, -1.97], "Si88": [-1.92, -1.11, 1.97], "Si59": [0.04, -2.21, -1.98], "Si57": [1.94, 1.12, -1.98], "Si96": [0.01, 2.26, 1.97], "Si77": [-1.87, -3.32, 1.16], "Si83": [-3.82, 0.0, 1.16], "Si65": [-1.88, -3.32, -1.19], "Si71": [-3.82, 0.03, -1.18], "Si70": [-1.91, 3.34, -1.19], "Si66": [1.94, -3.32, -1.18], "Si82": [-1.91, 3.35, 1.17], "Si78": [1.94, -3.39, 1.15]}}, "change of HSE06's formation energy in a cell of twice the area, eV": -0.03, "higher_forms_without_the_electronic_search": {"r²SCAN": [{"eV_higher": 0.03, "net_spin_moment_mu_B": 0, "new_bonds_angstrom": {"Si77–H274": 1.69}}]}}], "agreement_of_the_functionals": {"formation_energies_of_one_sign": "3 of 3"}, "run_times": ["r²SCAN relaxation in our DFT code, 31 runs (273 to 274 atoms): 66 to 778 s each on 16 vCPUs (AMD EPYC, AMD EPYC 9755, Intel Xeon).", "search of the defect's forms with the learned potential PET-MAD, 2 runs (274 atoms): 466 to 663 s each on 16 vCPUs (AMD EPYC).", "r²SCAN single point with a search for lower states in our DFT code, 4 runs (273 to 274 atoms): 159 to 369 s each on 16 vCPUs (AMD EPYC, Intel Xeon).", "r²SCAN rough single points on the proposed forms in our DFT code, 4 runs (274 atoms): 49 to 202 s each on 16 vCPUs (AMD EPYC 9755, Intel Xeon 6975P-C).", "relaxations with a learned potential, and not DFT, 6 runs (274 atoms): 5 to 12 s each on one shared H100.", "HSE06 relaxation in our DFT code, 5 runs (273 to 274 atoms): 340 to 1,375 s each on 16 vCPUs (AMD EPYC, Intel Xeon, Intel Xeon 6975P-C).", "HSE06 single point with a search for lower states in our DFT code (273 atoms): 35 s on one H200.", "HSE06 single point with a search for lower states in our DFT code, 5 runs (274 atoms): 786 to 3,809 s each on 32 vCPUs (AMD EPYC, AMD EPYC 9755, Intel Xeon).", "HISS single point with a search for lower states in our DFT code, 3 runs (274 atoms): 726 to 1,068 s each on 32 vCPUs (AMD EPYC, AMD EPYC 9755, Intel Xeon).", "HISS single point with a search for lower states in our DFT code (273 atoms): 85 s on one H200.", "TASK single point with a search for lower states in our DFT code, 4 runs (273 to 274 atoms): 125 to 645 s each on 16 vCPUs (AMD EPYC, Intel Xeon).", "HSE06 relaxation in our DFT code (546 atoms): 43 s on one H200.", "HSE06 relaxation in our DFT code, 3 runs (547 atoms): 1,173 to 2,445 s each on 60 vCPUs (AMD EPYC, Intel Xeon)."]}